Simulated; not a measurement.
{"formula": "SrP6N12H4", "space_group": "Fmm2", "property": "orbital make-up of the electronic states", "method": {"name": "r²SCAN, with Löwdin's projections of the states", "program": "our DFT code", "known_error": "In our tests on 61 crystals, our DFT code and VASP agreed within 0.05 eV on a centre and 1 point on a share nine times in ten, but another choice of orbitals often changes a share by 10 to 60% of itself, and typically moves a centre by 0.1 eV, or by 0.3 for an early metal's d and 0.7 for a metal's p."}, "notes": ["Our DFT code projects the states on free atoms' orbitals, made orthogonal by Löwdin's method, and our own script averages over energy, so counts and shares are approximate.", "A shell's centre is the mean energy of the middle 80% of its filled states, over all its element's atoms, and its marks are the means around their 10% and 90% points. Its count includes its share of the bonds, so a formally empty shell has one too.", "What a shell has below the lowest energy that is counted, as in the 2s bands of N, O and F, is left out, so its count can be short.", "Energies are from the valence-band top, and states are counted down to −12 eV. A shell may have gaps between its marks, so its centre is a mean and needn't be a level. Weight in a distant band can pull a mark far out, and the centre too.", "The shares of the highest filled and the lowest empty state are means over any states that are degenerate with them. Those within 0.3 eV can differ, since a flatter band nearby can outweigh that state.", "The rest of the states lies in shells that aren't named, such as most elements' outer s, or in no orbital, as between the atoms. Most metals' empty p shells aren't projected on, so their neighbours' counts and shares take in part of that weight.", "The empty d shell of Sr is projected on for the shares, and not for the counts.", "The d shell of Sr is wide enough to take in part of the neighbours' states, so its weight in the filled states can be too high.", "The remaining notes are on the crystal's structure and ground state.", "The gap in r²SCAN is typically 20 to 30% too narrow, by our tests."], "values": {"filled_shells": {"P 3p": {"electrons_per_atom": 1.5, "centre_eV": -6.66, "lower_mark_eV": -9.5, "upper_mark_eV": -2.4}, "N 2p": {"electrons_per_atom": 4.4, "centre_eV": -3.48, "lower_mark_eV": -8.6, "upper_mark_eV": -0.5}, "H 1s": {"electrons_per_atom": 0.4, "centre_eV": -7.2, "lower_mark_eV": -9.5, "upper_mark_eV": -4.8}}, "shares_within_0.3_eV_of_the_valence_band_top_percent": {"N 2p": 91, "P 3p": 2, "Sr 4d": 1, "the rest": 6}, "shares_within_0.3_eV_of_the_conduction_band_bottom_percent": {"P 3p": 48, "N 2p": 8, "H 1s": 4, "Sr 4d": 1, "the rest": 39}, "shares_of_the_highest_filled_state_percent": {"N 2p": 95, "P 3p": 2, "the rest": 3}, "shares_of_the_lowest_empty_state_percent": {"P 3p": 54, "N 2p": 6, "Sr 4d": 1, "H 1s": 1, "the rest": 38}}, "structure": {"cell": {"a": 8.703, "b": 22.943, "c": 4.944}, "sites": [["Sr", "4a", 0, 0, 0.0012], ["P", "8c", 0, 0.2144, 0.4414], ["P", "16e", 0.1633, 0.0978, 0.4899], ["N", "8c", 0, 0.0721, 0.5793], ["N", "8c", 0, 0.2284, 0.1224], ["N", "16e", 0.1481, 0.1714, 0.5166], ["N", "16e", 0.1993, 0.078, 0.1839], ["H", "16e", 0.2474, 0.1914, 0.0045]], "relaxed_in": "r²SCAN", "starting_structure": "a calculated one from the Open Quantum Materials Database"}, "ground_state": {"method": "r²SCAN", "program": "our DFT code", "energy_above_hull_meV_per_atom": 0, "magnetic_order": "none"}, "run_times": {"this_property": ["Our DFT code, r²SCAN single point with density of states, 2 runs (23 atoms, 6×6×6 k-mesh, 13×13×13 k-mesh for the density of states): 75 s to 1.9 min each on 16 vCPUs.", "Of these, the runs added for the analysis of the shells (methods run: r²SCAN) used 30 vCPU-minutes.", "Of these, the runs added for the analysis of the band edges (methods run: r²SCAN) used 20 vCPU-minutes.", "A calculation may also rest on runs that weren't added for it."]}}